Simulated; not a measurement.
{"formula": "Rb7H5S", "space_group": "Cmcm", "property": "relaxed structure and formation energy", "method": {"name": "r²SCAN+rVV10", "program": "dft"}, "notes": ["A learned potential took the relaxation's first steps, and DFT finished it. No distortion of lower symmetry was looked for, except any that an order of spins or orbitals brings, so the crystal may be unstable against one.", "The hull is built from a list of measured and predicted phases of these elements, in the same method. Most of those were relaxed by a learned potential and then loosely by DFT, which in a few left the potential's cell as it was.", "The formation energy leaves out zero-point energy, which matters with so much hydrogen.", "A label such as Rb1 counts that element's sites, in the structure's order.", "The formation energy is relative to bcc Rb, H₂ molecules and orthorhombic S₈.", "Our list of phases has no other structure of this formula, so none was compared.", "The gap in r²SCAN+rVV10 is typically 20 to 30% too narrow, by our tests."], "structure": {"cell": {"a": 4.396, "b": 13.752, "c": 24.654}, "sites": [["Rb", "4c", 0, 0.4644, 0.25], ["Rb", "8f", 0, 0.0956, 0.6126], ["Rb", "8f", 0, 0.1853, 0.1741], ["Rb", "8f", 0, 0.3662, 0.5344], ["H", "4a", 0, 0, 0], ["H", "8f", 0, 0.274, 0.0713], ["H", "8f", 0, 0.458, 0.642], ["S", "4c", 0, 0.7991, 0.25]], "relaxed_in": "r²SCAN+rVV10", "before_relaxation": {"source": "a calculated one from the Alexandria database", "space_group": "Cmcm", "cell": {"a": 4.429, "b": 14.161, "c": 24.981}, "sites": [["Rb", "4c", 0, 0.458, 0.25], ["Rb", "8f", 0, 0.0934, 0.6114], ["Rb", "8f", 0, 0.187, 0.174], ["Rb", "8f", 0, 0.3661, 0.5345], ["H", "4a", 0, 0, 0], ["H", "8f", 0, 0.2745, 0.0711], ["H", "8f", 0, 0.4591, 0.6424], ["S", "4c", 0, 0.7974, 0.25]]}}, "values": {"formation_energy_eV_per_atom": -0.475, "energy_above_hull_meV_per_atom": 22, "cohesive_energy_eV_per_atom": 2.06, "band_gap_eV": 2.75, "gap_is_direct": true, "least_direct_gap_eV": 2.75, "density_g_per_cm3": 2.83, "volume_Å3_per_atom": 28.66, "magnetic_order": "none", "dimensions_of_bonding": 3, "is_polar": false, "nearest_neighbours_Å": {"Rb–H": 2.81, "Rb–S": 3.16}, "neighbours": {"Rb1": "2 H at 2.87 Å (136° apart) and 2 S at 3.16 Å (S–Rb–S 88°) [RbH₂S₂, with angles of 88, 106 and 136°]", "Rb2": "5 H (2 at 2.99, 2 at 3.01 and 1 at 3.07 Å) and 1 S at 3.68 Å [RbH₅S octahedron, angles 86 to 95°]", "Rb3": "3 H (1 at 2.81 and 2 at 3.06 Å) and 2 S at 3.28 Å (S–Rb–S 84°) [RbH₃S₂ square pyramid]", "Rb4": "6 H at 2.90 to 3.06 Å [RbH₆ octahedron, angles 87 to 95°]", "H1": "6 Rb (4 at 2.99 and 2 at 3.07 Å)", "H2 and H3": "6 Rb at 2.81 to 3.06 Å", "S": "8 Rb (2 at 3.16, 4 at 3.28 and 2 at 3.68 Å)"}, "shortest_distances_of_other_pairs_Å": {"Rb–Rb": 3.74}, "lowest_mixture_of_other_formulas": [{"formula": "RbH", "space_group": "Fm-3m", "share_of_atoms": 0.769, "formation_energy_eV_per_atom": -0.279, "structure_is_from": "the Materials Project"}, {"formula": "Rb2S", "space_group": "Fm-3m", "share_of_atoms": 0.231, "formation_energy_eV_per_atom": -1.227, "structure_is_from": "the Materials Project"}], "energy_above_that_mixture_meV_per_atom": 22}, "notes_on_the_results": {"notes": ["No moments survive from a start with parallel spins.", "The band gap is direct, at a point near k = (0, 0.17, 0). The valence bands are as high at the zone-boundary point k = (0, 1, 0), to within 0.01 eV. Here k is in the reciprocal axes of the conventional cell."], "on_the_method": {"known_error": "On compounds with a large volume per atom in our tests, it missed measured formation enthalpies by 0.06 eV per atom and volumes by 1.7% on average. Its competing phases and elements may have used any of our builds. Put on one zero, their energies agreed within 0.13 meV per atom in nine of ten, but about one magnetic run in fifty ended in another state."}}, "run_times": {"relaxation_and_ground_state": ["The learned potential PET-MAD, first guess at the structure, which DFT may not use (26 atoms): 19 s on 4 vCPUs (AMD EPYC).", "r²SCAN+rVV10 single point (26 atoms, 15 k-points, spin-polarised): 12 s on 16 vCPUs (Intel Xeon).", "r²SCAN+rVV10 relaxation, 2 runs (26 atoms): 16 s (48 k-points, 2 steps) and 18 s (15 k-points, 6 steps) on 16 vCPUs (Intel Xeon).", "r²SCAN+rVV10 single point with band energies, 3 runs (26 atoms, 20 k-points): from 12 s (bands at 8 k-points) to 35 s (bands at 43 k-points) on 16 vCPUs (Intel Xeon), summing to 76 s.", "Together these used 34 vCPU-minutes."]}}